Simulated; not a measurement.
{"title": "Selective deposition: binding and first reactions of HfI₄ [hafnium tetraiodide] on bare Co(0001)", "notation": "A star marks what is bound to the surface.", "series": [{"series": "Selective deposition: HfI₄ [hafnium tetraiodide] on each surface", "what_changes": "the surface"}, {"series": "Selective deposition: each precursor on bare Co(0001)", "what_changes": "the precursor"}], "method": {"slab": "The slab was cut from the bulk crystal, with 4 atomic layers. The lowest 2 are held at the bulk's places. For this record DFT relaxed all but the 32 held atoms of the slab's 64 (Co₆₄), in a periodic cell of 9.85 by 9.85 Å at 120° (0.84 nm²) that is 25 Å high.", "dft": "Plane-wave PAW DFT in our DFT code, with a cutoff of 510 eV (around which the plane waves fade out), a 3×3 mesh of k-points shifted from Γ by 0.5 and 0.5 of a step, Gaussian smearing of 0.2 eV and a dipole correction. Each gas is one molecule in a box, at the same cutoff. Structures were converged on r²SCAN+rVV10's own forces, to 0.03 eV/Å unless a doubt says otherwise, by our optimiser, in which a learned potential only chooses the next point. Each energy is then a single point with a search for lower electronic states, magnetic ones included. That search keeps the slab's magnetic order.", "search_for_poses": "Poses of the whole molecule were proposed by the learned potential PET-MAD-S 1.6.0, the learned potential PET-OMat-S 1.0.0 and another learned potential, from 288 starts and by brief heating. DFT relaxed 6 of the lowest. The bound state is the lowest that stayed whole, of those and of the reactions' own starts, and a lower one may exist.", "search_for_reactions": "The sorts of reaction were chosen by rule, from the molecule's groups and the face's sites. Each was searched with the potential PET-OMat (PET-OMat-S 1.0, learned from PBE with spin), with D3(BJ) added, from many docked starts at a few sites of each kind and from the lowest poses, by climbing from half-made bonds and by driving them. DFT followed the likeliest paths of the likeliest sorts, going by their tops and by how firmly their products are held. A product is its own path's, and a lower one may lie at another site. A saddle has a negative curvature in DFT, and was followed down on both sides. No barrier was searched for between the gas, the bound state and a path's own start. A lower path, or another reaction altogether, may exist.", "warnings": "The optimiser's points go through the program's interface for dynamics, which can warn of a trajectory's energy whenever the search jumps to an unrelated structure. A real change of electronic state at a given structure shows against its single point, and is then listed as a doubt.", "states": "All of these are r²SCAN+rVV10's, unless a key names another method. An atom's number is its place in the cell, and a bonded neighbour is any atom within about 1.3 times the sum of the covalent radii, which at a saddle can be a mere contact. Energies count from the surface before the step, with any arriving gas far away. An imaginary wavenumber is from DFT's curvature along a direction that the optimiser's model gave, so its size is a lower limit. Atoms' moments are Hirshfeld's. Where a molecule has no bound empty level, its LUMO is a state of its box. A d band's centre is taken from 10 eV below the Fermi level to 5 eV above. The dipole is the whole cell's, and is positive where its positive end is on top. Lists of vibrations hold the other atoms still, and so can give a smaller imaginary one. Positions are those of the molecule and the atoms that hold it, with the vacuum along +z."}, "known_errors": ["This method's transition states missed our check against measurements: r²SCAN+rVV10 put 18 of 19, mostly of small molecules on silicon and metals, lower against the gas than experiments do, and was off by 0.38 eV on average (76% of their mean size, or 3.7 decades in a rate at 250 °C), and rev-vdW-DF2 by 0.30 eV (59%). A second check judged r²SCAN+rVV10's mean errors by pass marks that we fixed beforehand. Its measurements are mostly of small molecules, and its desorptions mostly of weakly bound ones, near 200 K. The 55 free-energy barriers to desorption from metals were 22% off, mostly too high, which passes, but is no better than guessing one value for all (rev-vdW-DF2 was 30% off, mostly too low, and misses). Without Au and Ag r²SCAN+rVV10's error is 32%, which would miss. The 31 on bare oxides and graphite were 18% off, which passes (rev-vdW-DF2 was 29% off, and misses). The 20 prefactors of desorption were 1.5 decades off, mostly too high, which only just passes, but is no better than guessing one value for all. The 16 free-energy barriers to a first reaction on metals were 26% off, mostly too low, which misses (rev-vdW-DF2 was 26% off, mostly too low, and misses). The 14 free-energy barriers to a layer's decomposition on metals were 51% off, mostly too high, which misses, and is no better than guessing one value for all (rev-vdW-DF2 was 50% off, and misses). The worst was four times too high, in a perfect layer that left its fragments no free site, and 3 more layers gave no value. The 10 chances that a precursor reacts at a collision were 4.2 decades off, too high in 8, which misses, and is no better than guessing one value for all (rev-vdW-DF2 was 4.0 decades off, too high in 8, and misses). About half of those references are our estimates from the dose that saturates a face, whereas the calculation is for its best site. The 12 chances that H₂ or CH₄ reacts at a collision with a metal were 1.6 decades off, too high in 12, which passes (rev-vdW-DF2 was 1.0 decades off, too high in 10, and passes). The 43 full layers' densities were 27% off, which misses. On metals the outcome was right for 42 of 43 molecules that react on heating, and 18 of 27 that leave whole, which misses. Another 5 of its slowest cases hadn't ended. No rate was checked for a precursor of Mo, Ru or Hf, on a native oxide, or for any precursor on a layer.", "In r²SCAN+rVV10, 39 bound states moved by 0.02 eV on average (1% of the binding), and by 0.2 eV at most. The tops of 34 fastest reactions moved by 0.11 eV (11% of the barrier): four were lower by 0.1 to 0.5 eV, and three were higher, the worst by 0.8 and 1.2 eV. Once a slower reaction's top fell by 0.5 eV, which made it the fastest. Both searches share their potentials and their rules for sites, so they can miss the same path.", "Four cases with cobalt's spin, three of them on its oxide, were repeated in VASP as r²SCAN+rVV10 single points. Of their 14 energies, 12 agree within 0.03 eV (by 1% of their mean size, on average). The other two are 0.4 and 1.1 eV higher in VASP (32% and 24%), which kept another spin in the first, and probably another electronic state in the second. Two repeats on the metal didn't finish.", "Outside the rates, energies are electronic ones, extrapolated to no smearing, with no zero-point, thermal or entropy terms and no spin–orbit coupling. They hold for this slab and coverage, and the slab's size wasn't varied for this case.", "The face is one ideal slab, without steps, defects or impurities other than any that its description names, and it carries one such molecule in each cell.", "These are calculated steps on ideal slabs, and no forecast of whether or where a film grows, even where the methods agree. A rule that we built on such steps called 22 of 50 published cases of selective deposition rightly (44%), where always saying “no selectivity” gets 25."], "binding": {"value": {"quantity": "adsorption energy, which is negative where it binds. With its sign turned it's the barrier to desorption, if none lies in the way of adsorption", "eV": {"r²SCAN+rVV10": -4.34, "optB88-vdW": -3.86, "rev-vdW-DF2": -4.01, "RPBE": -1.44}}, "relaxed_poses_above_the_lowest_in_r²SCAN+rVV10_eV": "0.00, 0.01, 0.12, 0.13, 0.14, 0.14. These are the relaxations' own energies, before any search for a lower magnetic state.", "held_by": "5 bonds between its Hf and the face's Co and 10 bonds between its I and the face's Co", "shortest_distances_Å": {"its Hf to the face's Co": 2.3, "its I to the face's Co": 2.67}, "its_most_stretched_bond": "Hf–I, by 14%", "states": {"the surface alone": {"bonded_neighbours_Å": {"Co63": "9 Co at 2.39 to 2.46", "Co64": "9 Co at 2.39 to 2.46"}, "bader_charges_e": {"Co63": -0.02, "Co64": -0.02}, "moments_muB": {"cell": 114.57, "Co63": 1.8, "Co64": 1.8}, "work_function_eV": 5.11, "d_band_centres_from_the_fermi_level_eV": {"Co63": -1.72, "Co64": -1.72}, "cell's_moment_by_method_muB": {"r²SCAN+rVV10": 114.6, "rev-vdW-DF2": 106.6, "optB88-vdW": 106.2, "RPBE": 107.5}, "dipole_e_Å": 0.02}, "the free molecule": {"bonded_neighbours_Å": {"Hf65": "I68 2.66, I67 2.66, I69 2.66, I66 2.66"}, "bader_charges_e": {"Hf65": 2.0}, "homo_lumo_gap_eV": {"r²SCAN+rVV10": 3.94}}, "the bound molecule": {"bonded_neighbours_Å": {"Co63": "9 Co at 2.30 to 2.47, Hf65 2.30", "Co64": "9 Co at 2.42 to 2.48, I69 2.67, Hf65 2.74", "Hf65": "Co63 2.30, Co64 2.74, Co52 2.75, Co59 3.20, Co51 3.20, I66 2.93, I67 2.94, I68 3.02, I69 3.03"}, "bader_charges_e": {"Co63": -0.38, "Co64": -0.09, "Hf65": 1.65, "sum over the atoms from the gas": -0.22}, "moments_muB": {"cell": 114.12, "Co63": 1.32, "Co64": 1.62, "Hf65": -0.49}, "work_function_eV": 4.11, "dipole_e_Å": 0.48}}, "vibrations": {"method": "r²SCAN+rVV10, harmonic, with imaginary wavenumbers written as negative", "moving_atoms": "HfI4", "zero_point_energy_less_the_reactants_eV": 0.0, "wavenumbers_per_cm": [143, 126, 123, 108, 104, 75, 71, 66, 60, 56, 50, 46, 31, 31, 19]}, "positions_Å": "Co51 3.68 13.50 12.05; Co52 2.46 15.63 12.03; Co53 3.68 17.78 12.02; Co56 4.93 15.64 12.02; Co58 0.01 11.38 12.05; Co59 -1.22 13.50 12.05; Co60 -2.47 15.64 12.03; Co61 -1.22 17.79 12.03; Co62 2.45 11.38 12.05; Co63 1.23 13.51 11.78; Co64 0.00 15.63 12.02; Hf65 1.23 14.16 13.99; I66 -0.89 12.22 14.55; I67 3.36 12.22 14.55; I68 3.33 16.28 14.47; I69 -0.90 16.27 14.46"}, "reactions": [{"sort": "scission of its Hf–I bond", "equation": "HfI₄ → HfI₃* + I*", "reacting_bonds": {"where_the_path's_search_began": "over one Co atom", "bonds_to_break": ["Hf65–I66"], "pairs_that_the_search_drew_together": ["Hf65–Co52", "I66–Co52"]}, "outcome": "One saddle was found on the path. The product has a lower form, which a learned potential found and DFT relaxed, and the way to it wasn't calculated. The reaction energy is that form's.", "values": [{"quantity": "barrier, from the bound molecule to the highest saddle", "eV": {"r²SCAN+rVV10": 0.36, "optB88-vdW": 0.27, "rev-vdW-DF2": 0.31, "RPBE": 0.21}, "agreement": "The slab's 3 methods with dispersion span 0.09 eV, or 25% of r²SCAN+rVV10's value."}, {"quantity": "energy of the highest saddle, from the reactants apart", "eV": {"r²SCAN+rVV10": -3.99, "optB88-vdW": -3.59, "rev-vdW-DF2": -3.7, "RPBE": -1.24}}, {"quantity": "reaction energy with all the products on the surface, from the reactants apart", "eV": {"r²SCAN+rVV10": -4.23, "optB88-vdW": -3.75, "rev-vdW-DF2": -3.89, "RPBE": -1.39}}], "states": [{"state": "the path's start", "is": "a minimum", "energy_eV": -4.34, "lengths_Å": {"Hf65–I66": 3.04, "Hf65–Co52": 2.75, "I66–Co52": 2.67}, "bonded_neighbours_Å": {"Co52": "9 Co at 2.42 to 2.48, I66 2.67, Hf65 2.75", "Hf65": "Co51 2.30, Co52 2.75, Co56 2.75, Co63 3.20, Co55 3.20, I67 2.93, I68 2.94, I69 3.01, I66 3.04", "I66": "Co52 2.67, Co49 2.88, Co64 2.95, Hf65 3.04"}, "bader_charges_e": {"Co52": -0.09, "Hf65": 1.65, "I66": -0.45, "sum over the atoms from the gas": -0.22}, "moments_muB": {"cell": 114.12, "Co52": 1.62, "Hf65": -0.49, "I66": 0.03}, "work_function_eV": 4.11, "dipole_e_Å": 0.48, "other_bonds_since_the_reactants": "Co49–I66, Co50–I68, Co51–Hf65, Co55–Hf65, Co55–I68, Co56–Hf65, Co56–I69, Co57–I69 and 5 more formed"}, {"state": "the saddle", "is": "a saddle", "energy_eV": -3.99, "lengths_Å": {"Hf65–I66": 4.53, "Hf65–Co52": 3.13, "I66–Co52": 3.19}, "imaginary_wavenumber_per_cm": 42, "bonded_neighbours_Å": {"Co52": "9 Co at 2.41 to 2.48, Hf65 3.13", "Hf65": "Co51 2.25, Co56 2.94, Co55 3.03, Co52 3.13, Co50 3.18, Co63 3.25, Co62 3.29, I69 2.82, I68 2.84, I67 2.84", "I66": "Co64 2.59, Co49 2.65, Co61 3.05"}, "bader_charges_e": {"Co52": 0.02, "Hf65": 1.67, "I66": -0.37, "sum over the atoms from the gas": -0.16}, "moments_muB": {"cell": 114.22, "Co52": 1.82, "Hf65": -0.42, "I66": 0.07}, "work_function_eV": 4.15, "dipole_e_Å": 0.47, "other_bonds_since_the_reactants": "Co49–I66, Co50–Hf65, Co50–I68, Co51–Hf65, Co54–I68, Co55–Hf65, Co55–I68, Co56–Hf65 and 7 more formed"}, {"state": "the path's end", "is": "a minimum", "energy_eV": -4.1, "lengths_Å": {"Hf65–I66": 5.22, "Hf65–Co52": 3.15, "I66–Co52": 3.74}, "bonded_neighbours_Å": {"Co52": "9 Co at 2.39 to 2.49, I69 3.08, Hf65 3.15", "Hf65": "Co51 2.24, Co55 3.03, Co56 3.03, Co50 3.14, Co52 3.15, Co62 3.21, Co63 3.21, I68 2.82, I69 2.82, I67 2.83", "I66": "Co61 2.63, Co64 2.63, Co49 2.74"}, "bader_charges_e": {"Co52": 0.02, "Hf65": 1.66, "I66": -0.36, "sum over the atoms from the gas": -0.16}, "moments_muB": {"cell": 114.2, "Co52": 1.81, "Hf65": -0.42, "I66": 0.06}, "work_function_eV": 4.05, "dipole_e_Å": 0.51, "other_bonds_since_the_reactants": "Co49–I66, Co50–Hf65, Co51–Hf65, Co52–I69, Co53–I69, Co54–I68, Co55–Hf65, Co55–I68 and 8 more formed"}, {"state": "the settled product", "bonded_neighbours_Å": {"Co52": "9 Co at 2.43 to 2.48, I69 2.89, Hf65 3.12", "Hf65": "Co51 2.23, Co55 3.11, Co56 3.11, Co50 3.11, Co52 3.12, Co62 3.12, Co63 3.12, I67 2.84, I69 2.84, I68 2.84", "I66": "Co61 2.67, Co60 2.67, Co64 2.67"}, "bader_charges_e": {"Co52": 0.01, "Hf65": 1.65, "I66": -0.37}, "moments_muB": {"cell": 114.2, "Co52": 1.77, "Hf65": -0.44, "I66": 0.08}, "work_function_eV": 4.0, "dipole_e_Å": 0.53}], "vibrations_at_its_top": {"method": "r²SCAN+rVV10, harmonic, with imaginary wavenumbers written as negative", "moving_atoms": "HfI4", "zero_point_energy_less_the_reactants_eV": 0.0, "wavenumbers_per_cm": [158, 146, 141, 117, 115, 68, 66, 62, 54, 43, 36, 34, 26, 21, -36]}, "positions_Å": {"the saddle": "Co49 -3.69 9.26 12.02; Co50 -0.01 2.88 12.03; Co52 -2.48 7.10 12.02; Co54 2.47 2.84 12.01; Co55 1.24 4.99 12.05; Co56 -0.01 7.12 12.12; Co61 -6.15 9.23 12.01; Co62 -2.44 2.85 12.07; Co63 -3.67 4.97 12.07; Co64 -4.96 7.08 12.00; Hf65 -1.07 5.13 14.01; I66 -4.44 8.14 14.30; I67 -3.43 3.68 14.65; I68 1.29 3.65 14.54; I69 -0.21 7.69 14.81", "the settled product": "Co50 -0.01 2.85 12.05; Co52 -2.46 7.10 12.05; Co53 -1.23 9.24 12.00; Co54 2.46 2.85 12.00; Co55 1.22 4.98 12.05; Co56 0.00 7.10 12.05; Co58 -4.93 2.85 12.00; Co60 2.44 7.10 12.03; Co61 -1.24 0.74 12.03; Co62 -2.46 2.85 12.05; Co63 -3.69 4.98 12.05; Co64 -4.91 7.10 12.03; Hf65 -1.23 4.98 13.97; I66 -6.16 7.82 14.27; I67 -3.63 3.60 14.59; I68 1.16 3.59 14.59; I69 -1.24 7.75 14.59"}}], "rates": {"about": "Rates are by transition-state theory, from each named method's energies on r²SCAN+rVV10's structures, with a value for each temperature. The spread is the range of the methods' logarithms. rev-vdW-DF2 and optB88-vdW are close kin, so their agreement shows little. Gases are ideal, with their translation, rigid rotation, symmetry number and spin. Calculated vibrations are r²SCAN+rVV10's harmonic ones, of the whole molecule and of the surface's light atoms that it engages. A small imaginary one counts as real, and any under 50 cm⁻¹ is raised to that. Every site is taken to cover 0.2 nm², to match the calculated one, to ignore its neighbours and to trap each molecule that strikes it while it's empty. Desorption follows from that by detailed balance. “At once” marks a constant over kT/h, about 10¹³ s⁻¹, where this theory fails and no spread is given. A reaction's rate is how fast an unreacted site is converted for good, if that were its only reaction. A product can fall back until its by-product leaves, or until a further step uses it up, which is assumed to take a second. Only the time that a site spends unreacted is counted, so a rate can exceed that step's. The rate includes the wait for a molecule, so it can't exceed the collisions, and methods that all reach that limit may still differ on the barrier. Tunnelling, other conformers and a weakly bound molecule's free gliding are left out, so the spread isn't the whole error. These are single steps on an ideal face, and not rates of growth.", "celsius": [150, 250, 350, 450], "gas_pressure_Pa": 10, "log10_collisions_with_a_site_per_second": [4.0, 3.9, 3.9, 3.9], "the_whole_molecule": {"vibrations": "calculated", "entropy_of_adsorption_J_per_mol_K_at_250_C_and_1_bar": -185, "desorption": {"log10_prefactor_per_second_at_250_C": 17.4, "arrhenius_activation_energy_eV_at_250_C": {"r²SCAN+rVV10": 4.23, "rev-vdW-DF2": 3.9, "optB88-vdW": 3.75}, "log10_rate_constant_per_second": {"r²SCAN+rVV10": [-33.1, -23.4, -16.9, -12.2], "rev-vdW-DF2": [-29.1, -20.2, -14.2, -9.8], "optB88-vdW": [-27.3, -18.8, -13.0, -8.8], "spread": [5.8, 4.6, 3.9, 3.4]}}, "log10_share_of_sites_taken_if_it_did_not_react": {"r²SCAN+rVV10": [0.0, 0.0, 0.0, 0.0], "rev-vdW-DF2": [0.0, 0.0, 0.0, 0.0], "optB88-vdW": [0.0, 0.0, 0.0, 0.0], "spread": [0.0, 0.0, 0.0, 0.0]}}, "reactions": [{"equation": "HfI₄ → HfI₃* + I*", "note": "By r²SCAN+rVV10 at 150 °C its product mostly falls back, so its rate rests on the assumed further step, and would be higher if that is quicker, as when its parts move apart on the metal or one of them desorbs.", "vibrations": "calculated", "over_its_transition_state_from_the_bound_molecule": {"log10_prefactor_per_second_at_250_C": 12.1, "arrhenius_activation_energy_eV_at_250_C": {"r²SCAN+rVV10": 0.36, "rev-vdW-DF2": 0.31, "optB88-vdW": 0.27}, "log10_rate_constant_per_second": {"r²SCAN+rVV10": [7.9, 8.7, 9.3, 9.6], "rev-vdW-DF2": [8.5, 9.2, 9.6, 10.0], "optB88-vdW": [8.9, 9.5, 9.9, 10.2], "spread": [1.0, 0.8, 0.6, 0.6]}}, "log10_reverse_rate_constant_per_second": {"r²SCAN+rVV10": [9.1, 9.7, 10.1, 10.3], "rev-vdW-DF2": [9.8, 10.2, 10.5, 10.7], "optB88-vdW": [10.1, 10.5, 10.7, 10.9], "spread": [1.0, 0.8, 0.6, 0.6]}, "log10_rate_of_first_reaching_its_product_per_site_per_second": {"r²SCAN+rVV10": [4.0, 3.9, 3.9, 3.9], "rev-vdW-DF2": [4.0, 3.9, 3.9, 3.9], "optB88-vdW": [4.0, 3.9, 3.9, 3.9], "spread": [0.0, 0.0, 0.0, 0.0]}, "log10_rate_per_site_per_second": {"r²SCAN+rVV10": [-1.2, -1.0, -0.8, -0.7], "rev-vdW-DF2": [-1.3, -1.1, -0.9, -0.8], "optB88-vdW": [-1.2, -1.0, -0.8, -0.7], "spread": [0.1, 0.1, 0.1, 0.1]}}]}, "run_times": ["placing of the adsorbate's starts, by geometry alone: 2 s on 4 vCPUs (Intel Xeon).", "relaxations with a learned potential, and not DFT, 2 runs (69 atoms): 2 to 19 s each on one shared H100.", "anneals by molecular dynamics, and relaxations with a learned potential, and not DFT, 2 runs (69 atoms): 37 to 58 s each on one shared H100.", "search for poses with the learned potential PET-MAD-S 1.6.0 and D3 (69 atoms): 611 s on 16 vCPUs (AMD EPYC).", "search for poses with the learned potential PET-OMat-S 1.0.0 and D3 (69 atoms): 349 s on 16 vCPUs (AMD EPYC).", "r²SCAN+rVV10 relaxation in our DFT code, with the learned potential PET-OMat choosing the steps, 8 runs (64 to 69 atoms): 393 to 1,300 s each on 16 vCPUs (AMD EPYC, Intel Xeon).", "r²SCAN+rVV10 single point in our DFT code, with a search for lower electronic states, 6 runs (64 to 69 atoms): 295 to 2,607 s each on 16 vCPUs (AMD EPYC, Intel Xeon).", "r²SCAN+rVV10 relaxation of a molecule in our DFT code, with the learned potential PET-MAD choosing the steps (5 atoms): 16 s on 8 vCPUs (AMD EPYC).", "r²SCAN+rVV10 single point of a molecule in our DFT code, with a search for lower electronic states (5 atoms): 25 s on 8 vCPUs (AMD EPYC).", "search for the step's paths with the learned potential PET-OMat and D3(BJ) (69 atoms): 425 s on 32 vCPUs (AMD EPYC).", "r²SCAN+rVV10 search for saddles and their ends in our DFT code, with the learned potential PET-OMat choosing the steps (69 atoms): 5,185 s on 32 vCPUs (AMD EPYC).", "rev-vdW-DF2 single point in our DFT code, with a search for lower electronic states, 3 runs (64 to 69 atoms): 209 to 224 s each on 16 vCPUs (AMD EPYC, Intel Xeon).", "optB88-vdW single point in our DFT code, with a search for lower electronic states, 3 runs (64 to 69 atoms): 125 to 980 s each on 16 vCPUs (AMD EPYC, Intel Xeon).", "RPBE single point in our DFT code, with a search for lower electronic states, 3 runs (64 to 69 atoms): 110 to 252 s each on 16 vCPUs (AMD EPYC).", "rev-vdW-DF2 single point of a molecule in our DFT code, with a search for lower electronic states (5 atoms): 19 s on 8 vCPUs (AMD EPYC).", "optB88-vdW single point of a molecule in our DFT code, with a search for lower electronic states (5 atoms): 19 s on 8 vCPUs (AMD EPYC).", "RPBE single point of a molecule in our DFT code, with a search for lower electronic states (5 atoms): 11 s on 8 vCPUs (AMD EPYC).", "rev-vdW-DF2 single points on 3 structures in our DFT code, with a search for lower electronic states (69 atoms): 1,336 s on 16 vCPUs (Intel Xeon).", "optB88-vdW single points on 3 structures in our DFT code, with a search for lower electronic states (69 atoms): 540 s on 16 vCPUs (AMD EPYC).", "RPBE single points on 3 structures in our DFT code, with a search for lower electronic states (69 atoms): 927 s on 16 vCPUs (Intel Xeon).", "r²SCAN+rVV10 force constants by finite differences in our DFT code, 3 runs (69 atoms): 1,774 to 2,959 s each on 16 vCPUs (AMD EPYC, Intel Xeon).", "r²SCAN+rVV10 force constants by finite differences in our DFT code (5 atoms): 155 s on 8 vCPUs (AMD EPYC)."]}